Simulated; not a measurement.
{"formula": "Sc2MgIr", "space_group": "P4/mmm", "property": "electric field gradients and quadrupole couplings", "method": {"name": "r²SCAN", "program": "dft", "known_error": "These runs use's own PAW data, which differ from the ground state's."}, "notes": ["The gradients are for atoms at rest. Vzz is the tensor's principal value of largest size. A coupling is the size of eQVzz/h, for the isotope's tabulated quadrupole moment Q (Stone, IAEA, INDC(NDS)-0833, 2021).", "Spin–orbit coupling is left out, which can move the gradients at and beside Ir. In our tests it moved some heavy elements' by next to nothing, and Bi's in Bi₂Se₃ by over half."], "caution": "Some of these results are doubtful; see the notes after them.", "values": {"sites": {"Sc": {"Vzz_1e21_V_per_m2": 1.17, "asymmetry": 0.0, "isotope": "45Sc", "quadrupole_coupling_size_MHz": 6.21, "highest_NQR_line_MHz": 1.33}, "Mg": {"Vzz_1e21_V_per_m2": 0.8, "asymmetry": 0.0, "isotope": "25Mg", "quadrupole_coupling_size_MHz": 3.84, "highest_NQR_line_MHz": 1.15}, "Ir": {"Vzz_1e21_V_per_m2": -7.07, "asymmetry": 0.0, "Vzz_axis": "along c", "isotope": "191Ir", "quadrupole_coupling_size_MHz": 139, "highest_NQR_line_MHz": 69.7}}}, "structure": {"cell": {"a": 3.283, "c": 7.384}, "sites": [["Sc", "2g", 0, 0, 0.2906], ["Mg", "1c", 0.5, 0.5, 0], ["Ir", "1d", 0.5, 0.5, 0.5]], "relaxed_in": "r²SCAN", "starting_structure": "a calculated one from the Alexandria database"}, "ground_state": {"method": "r²SCAN", "program": "dft", "energy_above_hull_meV_per_atom": 51, "magnetic_order": "none"}, "notes_on_the_results": {"notes": ["By Löwdin's projections in the DFT code, Ir's d orbitals hold 8.15 electrons, and dxy + dx²−y² − (dxz + dyz)/2 − dz² is −0.01, with z along the axis of Vzz. These counts move charge from anions to cations, so they compare only between sites with like neighbours, and to about 0.03 electron. A positive imbalance makes Vzz more positive, but uneven p orbitals, which aren't counted, often outweigh it.", "The gradient at Ir is less sure than the known error says.", "At Sc and Mg, a coarser mesh of k-points may change the gradient by up to a quarter, or by 0.04 × 10²¹ V/m² where it is small."]}, "run_times": {"this_property": ["r²SCAN single point with electric field gradients (4 atoms, 12,500 k-points): 1.8 min on 4 vCPUs (Intel Xeon).", "r²SCAN single point with electric field gradients on a coarser k-mesh as a check (4 atoms, 5,054 k-points): 29 s on 4 vCPUs (Intel Xeon).", "r²SCAN single point (4 atoms, 2,700 k-points): 18 s on 4 vCPUs (AMD EPYC).", "Together these used 10 vCPU-minutes."]}}